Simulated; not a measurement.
{"formula": "Ba2Mn2AlF11", "space_group": "P3_2", "property": "orbital make-up of the electronic states", "method": {"name": "r²SCAN+U (U = 1.7 eV on Mn), with Löwdin's projections of the states", "program": "our DFT code", "known_error": "In our tests on eleven compounds of Cr to Ni, VASP's U, which acts on other orbitals than our DFT code's, gave the d states 1 to 9 points more of the valence edge, in one made the lowest empty state another band's, and moved the d states' centre up by up to 0.4 eV and the anion's p down by up to 0.6 in the five where those were compared, while another choice of orbitals often changes a share by 10 to 60% of itself."}, "notes": ["Our DFT code projects the states on free atoms' orbitals, made orthogonal by Löwdin's method, and our own script averages over energy, so counts and shares are approximate.", "A shell's centre is the mean energy of the middle 80% of its filled states, over all its element's atoms, and its marks are the means around their 10% and 90% points. Its count includes its share of the bonds, so a formally empty shell has one too.", "What a shell has below the lowest energy that is counted, as in the 2s bands of N, O and F, is left out, so its count can be short.", "Energies are from the valence-band top, and states are counted down to −12 eV, or −17 for Ba 5p. A shell may have gaps between its marks, so its centre is a mean and needn't be a level. Weight in a distant band can pull a mark far out, and the centre too.", "The U lowers the filled states of the shell that it acts on and raises the empty ones, so these figures depend on its size.", "The shares of the highest filled and the lowest empty state are means over any states that are degenerate with them. Those within 0.3 eV can differ, since a flatter band nearby can outweigh that state.", "The empty d shell of Ba is projected on for the shares, and not for the counts.", "The d shell of Ba is wide enough to take in part of the neighbours' states, so its weight in the filled states can be too high.", "These states are calculated without spin–orbit coupling, which would split Ba 5p.", "The remaining notes are on the crystal's structure and ground state.", "In our tests on five chlorides and bromides, the gap in r²SCAN with a U was up to 1.5 eV too narrow. We have tested no fluoride, whose gap may be several eV too narrow.", "r²SCAN+U can choose the wrong magnetic order, or give one to a crystal that really has none."], "caution": "Some of these results are doubtful; see the notes after them.", "structure": {"cell": {"a": 7.361, "c": 14.521}, "sites": [["Ba", "3a", 0.0008, 0.1445, 0], ["Ba", "3a", 0.144, 0.5008, 0.5309], ["Mn", "3a", 0.0458, 0.7079, 0.1116], ["Mn", "3a", 0.4391, 0.1338, 0.6057], ["Al", "3a", 0.5018, 0.1758, 0.1279], ["F", "3a", 0.0078, 0.7613, 0.9737], ["F", "3a", -0.0161, 0.6161, 0.2492], ["F", "3a", 0.0831, 0.4274, 0.85], ["F", "3a", 0.1256, 0.0269, 0.8111], ["F", "3a", 0.1638, 0.3672, 0.3029], ["F", "3a", 0.1661, 0.5218, 0.0817], ["F", "3a", 0.2916, 0.2306, 0.1343], ["F", "3a", 0.4086, 0.0444, 0.0232], ["F", "3a", 0.419, 0.2645, 0.4664], ["F", "3a", 0.5543, 0.2242, 0.749], ["F", "3a", 0.564, 0.2767, 0.2447]], "relaxed_in": "r²SCAN+U (U = 1.7 eV on Mn)", "starting_structure": "a calculated one from the Materials Project"}, "values": {"filled_shells": {"Ba 5p": {"electrons_per_atom": 6.0, "centre_eV": -11.4, "lower_mark_eV": -11.6, "upper_mark_eV": -10.4}, "Mn 3d": {"electrons_per_atom": 5.1, "centre_eV": -2.25, "lower_mark_eV": -5.3, "upper_mark_eV": -0.5}, "Al 3p": {"electrons_per_atom": 0.5, "centre_eV": -6.16, "lower_mark_eV": -7.4, "upper_mark_eV": -4.6}, "F 2p": {"electrons_per_atom": 5.8, "centre_eV": -4.53, "lower_mark_eV": -6.3, "upper_mark_eV": -3.2}}, "shares_within_0.3_eV_of_the_valence_band_top_percent": {"Mn 3d": 66, "F 2p": 31, "Ba 5d": 1, "the rest": 3}, "shares_within_0.3_eV_of_the_conduction_band_bottom_percent": {"Mn 3d": 12, "F 2p": 3, "Ba 5d": 2, "Al 3p": 1, "the rest": 82}, "shares_of_the_highest_filled_state_percent": {"Mn 3d": 64, "F 2p": 33, "the rest": 3}, "shares_of_the_lowest_empty_state_percent": {"Mn 3d": 9, "F 2p": 2, "Ba 5d": 2, "the rest": 87}}, "ground_state": {"method": "r²SCAN+U", "program": "our DFT code", "energy_above_hull_meV_per_atom": 33, "magnetic_order": "ferrimagnetic"}, "notes_on_the_results": {"notes": ["The highest energy at which Ba 5p holds most of the states is −11.23 eV, and the next band begins 3.60 eV above that.", "The rest of the states lies in shells that aren't named, such as most elements' outer s, or in no orbital, as between the atoms. At the conduction-band bottom it is so large that the named shells are a poor description. Most metals' empty p shells aren't projected on, so their neighbours' counts and shares take in part of that weight.", "The remaining notes are on the crystal's structure and ground state.", "Its opposed Mn moments are equal, as in an antiferromagnet, and it counts as ferrimagnetic only because no symmetry relates their sites."]}, "run_times": {"this_property": ["Our DFT code, r²SCAN+U single point with density of states, 2 runs (48 atoms, 48 k-points, 324-point k-mesh for the density of states, spin-polarised): 10 to 11 min each on 16 vCPUs (AMD EPYC).", "Of these, the runs added for the analysis of the shells (methods run: r²SCAN+U) used 2.7 vCPU-hours.", "Of these, the runs added for the analysis of the band edges (methods run: r²SCAN+U) used 3.0 vCPU-hours.", "A calculation may also rest on runs that weren't added for it."]}}